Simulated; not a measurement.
{"formula": "Au2GeS3", "space_group": "Cmc2_1", "property": "refractive index and optical absorption", "method": {"name": "r²SCAN+rVV10 by independent particles, moved to HSE06's gap, without excitons, local fields, phonons or spin–orbit coupling", "program": "dft", "known_error": "In our tests on 54 crystals with direct gaps over 1.2 eV, it missed the refractive index measured below the gap by 3% on average, while Abbe numbers were about a quarter too high, and absorption near the edge was often only half the measured."}, "notes": ["Local fields would lower the index and the absorption most for light polarised perpendicular to its layers. In our tests on four layered semiconductors, that index less the one within the layers was 0.2 to 0.6 too high, so a large birefringence may be half the real one, and a small one many times too small or of the wrong sign. If p, d or f levels of Au form a band edge, spin–orbit coupling mixes them, which can brighten a weak or forbidden transition, though not one that parity forbids, and can shrink the spread between polarisations.", "The onsets share the error of HSE06's gap. In our tests on 150 semiconductors to which it gave 1 to 4 eV, HSE06 missed the measured gap by 0.3 eV on average, and was up to about 1 eV too narrow in ionic ones.", "Coordinates of k are in the reciprocal axes of the conventional cell."], "caution": "Some of these results are doubtful; see the notes after them.", "structure": {"cell": {"a": 11.521, "b": 7.906, "c": 6.072}, "sites": [["Au", "8b", 0.138, 0.0065, 0], ["Ge", "4a", 0, 0.3608, 0.334], ["S", "4a", 0, 0.376, 0.707], ["S", "8b", 0.1629, 0.2192, 0.2584]], "relaxed_in": "r²SCAN+rVV10", "starting_structure": "a calculated one from the Alexandria database"}, "values": {"refractive_index_at_long_wavelengths": 2.64, "electronic_permittivity": 6.96, "refractive_index_at_589_nm": 2.91, "refractive_index_at_589_nm_by_polarisation": {"along a": 2.8, "along b": 2.92, "along c": 3.02}, "birefringence_at_long_wavelengths": 0.226, "birefringence_at_589_nm": 0.219, "abbe_number": null, "onset_of_direct_absorption_at_1_per_μm_eV": 2.19, "onset_above_band_gap_eV": 0.55, "onset_of_direct_absorption_at_10_per_μm_eV": 3.25, "direct_absorption_at_589_nm_per_μm": 0.23, "efficiency_of_an_ideal_solar_cell_0.5_μm_thick_by_direct_absorption_percent": 13.3}, "ground_state": {"method": "r²SCAN+rVV10", "program": "dft", "energy_above_hull_meV_per_atom": 49, "magnetic_order": "none"}, "notes_on_the_results": {"notes": ["Every transition is moved up by 0.60 eV, which makes the least direct gap 2.04 eV, as in HSE06. The band gap in HSE06 is 1.65 eV, and without phonons nothing is absorbed between the two.", "The transition across r²SCAN+rVV10's least direct gap, at a point near k = (0, 0.11, 0), is weak: its Kane energy 2|p|²/m is 0.13 eV, as a mean over polarisations (0.38 along a, 0.00 along b and 0.00 along c). The first transition at that point whose mean Kane energy is 1 eV or more lies 0.85 eV higher.", "Some polarisation reaches 1 per μm at 2.17 eV, and at 2.54 eV all of them do, a spread of 0.37 eV. By axis, it is first reached at 2.26 eV along a, 2.54 eV along b and 2.17 eV along c.", "Up to 9 eV, the mean ε₂, smoothed, has a peak of 11 at 5.1 eV.", "Light of 589 nm lies above the direct gap, so the index there is the real part of a complex one, which we haven't tested and which can change fast with the wavelength. The mean index rises by 0.1863 from 656 to 486 nm, for an Abbe number of 10.3, which doesn't count, since the crystal absorbs at or near those wavelengths.", "Sunlight (AM1.5G) offers 24.1 mA/cm² above the band gap of 1.65 eV, of which a film 500 nm thick on a mirror, with no reflection at its front, absorbs 10.9 by direct transitions. With only the radiative loss of a perfect absorber with that gap, a film's efficiency would be 13.3%. With so indirect a gap a real film also absorbs with a phonon's help, as silicon does, and could be far more efficient.", "Spin–orbit coupling, which is left out, narrows the least direct gap by 0.10 eV, and may move the onsets by as much.", "The remaining notes are on the crystal's structure and ground state.", "Learned potentials relaxed some other structures of this formula and put them higher, and DFT didn't calculate them, so one may still be lower.", "At its size, the gap in r²SCAN+rVV10 is typically 20 to 40% too narrow, by our tests, and can be under half the real one."]}, "run_times": {"this_property": ["HSE06 single point with band energies (12 atoms, 75 k-points, bands at 5 k-points): 83 s on 16 vCPUs (AMD EPYC).", "r²SCAN+rVV10 single point with independent-particle optics, 2 runs (12 atoms, 72 k-points): 33 s (1 k-point for the optics, 18 empty bands) and 6.2 min (52 empty bands) on 4 vCPUs (AMD EPYC).", "Together these used 49 vCPU-minutes."]}}